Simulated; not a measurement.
{"formula": "La2Rh3IrSi4", "space_group": "P-4m2", "property": "Mössbauer parameters", "of": {"nucleus": "193Ir"}, "method": {"name": "r²SCAN", "program": "dft", "known_error": "These runs use's own PAW data, which differ from the ground state's."}, "notes": ["Spin–orbit coupling is left out, which can move the gradients at and beside Ir. In our tests it moved some heavy elements' by next to nothing, and Bi's in Bi₂Se₃ by over half."], "structure": {"cell": {"a": 4.122, "c": 10.381}, "sites": [["La", "2g", 0, 0.5, 0.2502], ["Rh", "1a", 0, 0, 0], ["Rh", "1b", 0.5, 0.5, 0], ["Rh", "1c", 0.5, 0.5, 0.5], ["Ir", "1d", 0, 0, 0.5], ["Si", "2g", 0, 0.5, 0.62], ["Si", "2g", 0, 0.5, 0.8807]], "relaxed_in": "r²SCAN", "starting_structure": "a guess, made by putting other elements into another crystal's structure, and relaxing or resizing it with learned potentials"}, "values": {"sites": {"Ir": {"isomer_shift_mm_per_s": 0.08, "quadrupole_splitting_mm_per_s": -1.14, "Vzz_1e21_V_per_m2": -7.36, "asymmetry": 0, "Vzz_axis": "along c"}}}, "ground_state": {"method": "r²SCAN", "program": "dft", "energy_above_hull_meV_per_atom": 0, "magnetic_order": "none"}, "notes_on_the_results": {"notes": ["The parameters are for atoms at rest. Velocities are for the γ ray of 73 keV. The splitting has the sign of eQVzz, for the ground level's tabulated quadrupole moment Q of +751 mb (Stone, IAEA, INDC(NDS)-0833, 2021).", "By Löwdin's projections in the DFT code, Ir's d orbitals hold 8.05 electrons, and dxy + dx²−y² − (dxz + dyz)/2 − dz² is −0.11, with z along the axis of Vzz. These counts move charge from anions to cations, so they compare only between sites with like neighbours, and to about 0.03 electron. A positive imbalance makes Vzz more positive, but uneven p orbitals, which aren't counted, often outweigh it.", "The isomer shift is against Ir metal, from the density at the nucleus by a straight line that is fitted to the measured shifts of 7 sites. So few sites make the known error itself unsure, and five of them are complex ions, which we calculated in salts of our own choice."]}, "run_times": {"this_property": ["r²SCAN single point with electric field gradients (10 atoms, 2,250 k-points): 2.2 min on 4 vCPUs (Intel Xeon).", "r²SCAN single point with electric field gradients on a coarser k-mesh as a check (10 atoms, 1,024 k-points): 99 s on 4 vCPUs (Intel Xeon).", "r²SCAN single point (10 atoms, 486 k-points): 34 s on 4 vCPUs (AMD EPYC).", "Together these used 18 vCPU-minutes."]}}